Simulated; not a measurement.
{"formula": "CoSb3", "space_group": "Im-3", "property": "the optical frequencies, with the atoms that move in each", "method": {"name": "lattice dynamics at Γ, starting from the crystal as relaxed in OFR2", "program": "VASP 6.6.1", "run_in": "OFR2", "as_run": ["VASP calculated the vibrations at Γ from displacements in OFR2, for the relaxed crystal."], "in_general": "The harmonic frequencies at the zone centre of the primitive cell are calculated in the ground state's own method and magnetic order, for a metal or an insulator. They leave out the longitudinal shift, anharmonicity and the rest of the zone, so they can't show that a crystal is stable. Against 15 or more crystals' measurements, r²SCAN's and HSE06's highest frequency was typically 2 or 3% off, more if soft. Our DFT code gives the force constants, or VASP the forces on displaced atoms, from which our own scripts take them. The scripts impose the crystal's symmetry and the acoustic sum rule, and find the modes."}, "notes": ["VASP calculated the vibrations at Γ from displacements in OFR2, for the relaxed crystal."], "values": {"lowest_optical_vibration_at_Γ_in_cm⁻¹": 81, "highest_vibration_at_Γ_without_the_longitudinal_shift_in_cm⁻¹": 273}, "structure": {"cell": {"a": 8.997}, "sites": [["Co", "8c", 0.25, 0.25, 0.25], ["Sb", "24g", 0, 0.1587, 0.3339]], "relaxed_in": "OFR2", "starting_structure": "a measured one from the Crystallography Open Database"}, "notes_on_the_results": {"notes": ["Optical vibrations at Γ in cm⁻¹, each with the element that has the largest share of its kinetic energy: 81 (×3, 98% Sb), 85 (×3, 100% Sb), 111 (×3, 100% Sb), 114 (79% Sb), 122 (×3, 90% Sb), 133 (×2, 80% Sb), 135 (×2, 100% Sb), 146 (×3, 96% Sb), 153 (100% Sb), 154 (×3, 100% Sb), 177 (×3, 90% Sb), 180 (100% Sb), 182 (×3, 100% Sb), 188 (×2, 100% Sb), 246 (×3, 87% Co), 251 (79% Co), 256 (×3, 89% Co), 265 (×2, 80% Co), 273 (×3, 85% Co). In a polar crystal these are the transverse frequencies.", "Each element's frequency in cm⁻¹, if one of its atoms moved in every primitive cell, all in step, with the other atoms held, as a root mean square over sites and directions: Co 243 and Sb 145. The root mean square of all the frequencies at Γ, with the three acoustic ones as zero, is 175 cm⁻¹."]}, "run_times": {"this_calculation": ["VASP, OFR2 forces in one displaced cell for Γ phonons, 6 runs (16 atoms, 5×5×5 k-mesh): 18 to 40 min each on 16 vCPUs (AMD EPYC), summing to 2.8 h."]}}